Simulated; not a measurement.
{"formula": "C24H22CuN4O10S2", "space_group": "P-1", "property": "effective masses", "method": {"name": "r²SCAN+rVV10 without spin–orbit coupling or phonons, as the bare bands' conductivity masses, averaged over each edge's carriers at 300 K", "program": "The DFT code and BoltzTraP2 26.3.1"}, "notes": ["A carrier's mass is the harmonic mean over directions.", "The distance to the next band is the least at one k-point, among the states within 0.1 eV of the edge.", "A density-of-states mass is that of one band with both spins which would hold as many carriers.", "The moments are held in their order, which a real crystal may have lost at 300 K. Another order, even of nearly the same energy, can halve or double a heavy mass.", "Values are capped at 50 mₑ. A heavier mass is only rough, and the interpolation's noise can make it far too light.", "Coordinates of k are in the reciprocal axes of the conventional cell.", "The remaining notes are on the crystal's structure and ground state.", "r²SCAN binds monovalent Cu in oxides too weakly against divalent Cu and the metal, by about 0.1 eV for each Cu atom in our test against measurement. So it makes Cu₂O unstable against CuO and Cu, though the real one is stable.", "Without a U, the gap in r²SCAN+rVV10 of a compound with moments on an open d shell can be several times too narrow.", "r²SCAN+rVV10 can choose the wrong magnetic order, or give one to a crystal that really has none."], "caution": "Some of these results are doubtful; see the notes after them.", "structure": {"cell": {"a": 7.85, "b": 8.399, "c": 10.743, "alpha": 92.94, "beta": 110.35, "gamma": 112.97}, "sites": [["N", "2i", 0.0998, 0.8638, 0.9181], ["N", "2i", 0.313, 0.2377, 0.3993], ["H", "2i", 0.0069, 0.7883, 0.3031], ["H", "2i", 0.0709, 0.3932, 0.3902], ["H", "2i", 0.1568, 0.8924, 0.5546], ["H", "2i", 0.182, 0.6811, 0.194], ["H", "2i", 0.2311, 0.5593, 0.7282], ["H", "2i", 0.2527, 0.2455, 0.8827], ["H", "2i", 0.2686, 0.355, 0.0131], ["H", "2i", 0.2699, 0.3015, 0.4581], ["H", "2i", 0.3523, 0.907, 0.0879], ["H", "2i", 0.4485, 0.712, 0.9728], ["H", "2i", 0.4707, 0.8777, 0.6936], ["Cu", "1a", 0, 0, 0], ["C", "2i", 0.0252, 0.6732, 0.7152], ["C", "2i", 0.0183, 0.2166, 0.2135], ["C", "2i", 0.1471, 0.7854, 0.3649], ["C", "2i", 0.1949, 0.6458, 0.7819], ["C", "2i", 0.1961, 0.1772, 0.2668], ["C", "2i", 0.2295, 0.8408, 0.5052], ["C", "2i", 0.2463, 0.7256, 0.3036], ["C", "2i", 0.2633, 0.839, 0.9822], ["C", "2i", 0.3156, 0.73, 0.9169], ["C", "2i", 0.4075, 0.8343, 0.5846], ["C", "2i", 0.4267, 0.7199, 0.381], ["C", "2i", 0.4917, 0.2264, 0.4759], ["O", "2i", 0.1759, 0.2595, 0.9334], ["O", "2i", 0.2247, 0.0885, 0.1853], ["O", "2i", 0.3072, 0.3955, 0.615], ["O", "2i", 0.3545, 0.1903, 0.7615], ["O", "2i", 0.3868, 0.5062, 0.1783], ["S", "2i", 0.4529, 0.3452, 0.7116]], "relaxed_in": "r²SCAN+rVV10", "starting_structure": "a measured one from the Crystallography Open Database"}, "values": {"electron_mass_mₑ": "over 50", "electron_masses_by_direction_mₑ": {"at 13° from a": "over 50", "at 17° from the normal to the ab plane": "over 50", "at 24° from [110]": "over 50"}, "electron_density_of_states_mass_mₑ": 13, "effective_density_of_conduction_states_at_300_K_per_cm3": 1.2e+21, "conduction_bottom_at": "zone-boundary point k = (−0.5, 0.5, 0.5)", "distance_to_the_next_conduction_band_of_its_spin_eV": 0.62, "distance_to_the_conduction_bottom_of_the_other_spin_eV": 0.63, "hole_mass_mₑ": "over 50", "hole_masses_by_direction_mₑ": {"at 12° from the normal to the ab plane": "over 50", "at 12° from b": "over 50", "at 18° from a": "over 50"}, "hole_density_of_states_mass_mₑ": 14, "effective_density_of_valence_states_at_300_K_per_cm3": 1.3e+21, "valence_top_at": "Γ", "distance_to_the_next_valence_band_of_its_spin_eV": 0.3, "distance_to_the_valence_top_of_the_other_spin_eV": 0.32}, "ground_state": {"method": "r²SCAN+rVV10", "program": "dft", "energy_above_hull_meV_per_atom": 217, "magnetic_order": "ferromagnetic", "kind_of_order_is_decided_in_this_method": false}, "notes_on_the_results": {"notes": ["The conduction band comes within 0.02 eV of its bottom at the zone-boundary point k = (0.5, 0, −0.5) too.", "Electrons, whose edge lies at the zone-boundary point k = (−0.5, 0.5, 0.5): 220 mₑ at 13° from a, 790 at 17° from the normal to the ab plane and 860 at 24° from [110], with a harmonic mean of 430. Their band comes within 0.02 eV of that edge at the zone-boundary point k = (0.5, 0, −0.5), where the gap counts as direct. Their density-of-states mass, that of one band with both spins which would hold as many carriers as all their valleys do, is 12.9 mₑ. At the edge's own wavevector, the next band of its spin lies 0.79 eV higher. Among the states within 0.1 eV of the edge, that vertical distance falls to about 0.62 eV. The other spin's edge lies about 0.63 eV higher.", "The valence band comes within 0.02 eV of its top at the zone-boundary point k = (0.5, 0, −0.5) too.", "Holes, whose edge lies at Γ: 340 mₑ at 12° from the normal to the ab plane, 1000 at 12° from b and 1600 at 18° from a, with a harmonic mean of 660. Their band comes within 0.02 eV of that edge at the zone-boundary point k = (0.5, 0, −0.5), where the gap counts as direct. Their density-of-states mass, that of one band with both spins which would hold as many carriers as all their valleys do, is 13.9 mₑ. At the edge's own wavevector, the next band of its spin lies 0.31 eV lower. Among the states within 0.1 eV of the edge, that vertical distance falls to about 0.30 eV. The other spin's edge lies about 0.32 eV lower.", "HSE06 puts the conduction bottom at zone-boundary point k = (0, 0, 0.5), so the electrons' masses may differ from these.", "The gap of these bands, 1.65 eV, is well under HSE06's, 3.32, but HSE06 can overstate the gaps of such compounds, so either may be the nearer.", "The remaining notes are on the crystal's structure and ground state.", "Its volume ends 7% smaller than in the measured structure from which it began. The calculation leaves out thermal and zero-point expansion.", "The magnetic order is undecided, since the lowest states are too close to rank with confidence. The spins lie 7.8 Å or more apart and hardly couple, so they would be paramagnetic at all but the lowest temperatures."], "on_the_method": {"known_error": "We have no test on magnets or on crystals of molecules or on bands as narrow as its electrons' and holes', whose masses depend strongly on the functional, and whose real carriers often hop as small polarons."}}, "run_times": {"this_property": ["r²SCAN+rVV10 single point with band energies, 5 runs (63 atoms, 80 k-points, spin-polarised): from 82 s (bands at 1 k-point) to 5.0 min (bands at 320 k-points) on 16 vCPUs (Intel Xeon), summing to 15 min.", "BoltzTraP2, band interpolation and Boltzmann transport (63 atoms, 7 bands, 58 irreducible k-points): 3 s on 4 vCPUs (Intel Xeon).", "Together these used 4.1 vCPU-hours."]}}